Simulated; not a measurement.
{"formula": "Mn3Ti(PO4)4", "space_group": "Pm", "property": "band gap", "method": {"name": "HSE06, without phonons or spin–orbit coupling", "program": "dft", "known_error": "In our tests on 44 magnetic insulators of 3d metals, HSE06 missed the measured gap, mostly an edge of absorption, by 0.7 eV on average, and was usually too wide."}, "notes": ["The least direct gap is taken within one spin.", "HSE06 can hold up moments and open a false gap in a compound that is really a metal, as many with one d electron or a mixed valence are.", "Coordinates of k are in the reciprocal axes of the conventional cell.", "The remaining notes are on the crystal's structure and ground state.", "r²SCAN+U can choose the wrong magnetic order, or give one to a crystal that really has none."], "caution": "The crystal's structure or ground state is in some doubt; see the notes after the results.", "structure": {"cell": {"a": 4.877, "b": 5.937, "c": 9.817, "beta": 89.94}, "sites": [["Mn", "1a", 0, 0, 0], ["Mn", "1a", 0.3727, 0, 0.5118], ["Mn", "1b", 0.5087, 0.5, 0.0714], ["Ti", "1b", 0.875, 0.5, 0.565], ["P", "1a", 0.5206, 0, 0.1847], ["P", "1a", 0.8479, 0, 0.6982], ["P", "1b", 0.0214, 0.5, 0.8873], ["P", "1b", 0.2995, 0.5, 0.3837], ["O", "1a", 0.1538, 0, 0.6847], ["O", "1a", 0.2099, 0, 0.1586], ["O", "1a", 0.5735, 0, 0.3352], ["O", "1a", 0.7623, 0, 0.8482], ["O", "1b", 0.069, 0.5, 0.7315], ["O", "1b", 0.2771, 0.5, 0.2304], ["O", "1b", 0.5995, 0.5, 0.4277], ["O", "1b", 0.7107, 0.5, 0.9086], ["O", "2c", 0.1647, 0.2971, 0.9537], ["O", "2c", 0.1405, 0.304, 0.4541], ["O", "2c", 0.6639, 0.2028, 0.1132], ["O", "2c", 0.7126, 0.2067, 0.6232]], "relaxed_in": "r²SCAN+U (U = 1.7 eV on Mn and 1.4 eV on Ti)", "starting_structure": "a calculated one from the Materials Project"}, "values": {"band_gap_eV": 1.15, "gap_type": "indirect", "valence_top_at": "zone-boundary point k = (0, 0.5, 0.5)", "conduction_bottom_at": "zone-boundary point k = (0.5, 0, 0.5)", "least_direct_gap_eV": 1.61, "least_direct_gap_at": "zone-boundary point k = (0.5, 0, 0.5)", "sizes_of_the_largest_moments_within_atomic_spheres_μB": {"Mn": 4.08}}, "ground_state": {"method": "r²SCAN+U", "program": "dft", "energy_above_hull_meV_per_atom": 28, "band_gap_eV": 0.11, "magnetic_order": "ferrimagnetic", "kind_of_order_is_decided_in_this_method": false}, "notes_on_the_results": {"notes": ["Both edges belong to the majority spin.", "The remaining notes are on the crystal's structure and ground state.", "The magnetic order is undecided, since the lowest states are too close to rank with confidence.", "The gap depends on the order: in r²SCAN+U and on the same k-points, another state, with opposed spins and no net moment, has a gap that is 0.15 eV wider."]}, "run_times": {"this_property": ["HSE06 single point with band energies, 2 runs (24 atoms, 30 k-points, spin-polarised): 71 s (bands at 8 k-points) and 85 s (bands at 5 k-points) on 16 vCPUs (AMD EPYC)."]}}